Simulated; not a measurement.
{"formula": "RbVF4·2H2O", "space_group": "C2/c", "property": "a calculation that gave no result", "of": {"calculation": "magnetocrystalline anisotropy", "settings": {"functional": "r2SCAN", "self-consistent": false}}, "method": {"name": "magnetocrystalline anisotropy, for the crystal as relaxed in r²SCAN+U (U = 1 eV on V)", "program": "dft"}, "notes": ["The remaining notes are on the crystal's structure and ground state.", "In our tests on five chlorides and bromides, the gap in r²SCAN with a U was up to 1.5 eV too narrow. We have tested no fluoride, whose gap may be several eV too narrow.", "r²SCAN+U can choose the wrong magnetic order, or give one to a crystal that really has none."], "caution": "The crystal's structure or ground state is in some doubt; see the notes after the results.", "structure": {"cell": {"a": 11.961, "b": 6.289, "c": 9.123, "beta": 124.83}, "sites": [["Rb", "4e", 0, 0.2208, 0.25], ["V", "4c", 0.25, 0.25, 0], ["O", "8f", 0.1291, 0.3667, 0.7402], ["H", "8f", 0.0483, 0.2819, 0.6523], ["H", "8f", 0.177, 0.4063, 0.6846], ["F", "8f", 0.0905, 0.1613, 0.9846], ["F", "8f", 0.2388, 0.4733, 0.5787]], "relaxed_in": "r²SCAN+U (U = 1 eV on V)", "starting_structure": "a measured one from the Crystallography Open Database"}, "ground_state": {"method": "r²SCAN+U", "program": "dft", "energy_above_hull_meV_per_atom": 0, "magnetic_order": "ferromagnetic", "kind_of_order_is_decided_in_this_method": false}, "notes_on_the_results": {"notes": ["The anisotropy is not settled, since second variation comes out unstable, and self-consistent runs alone aren't made for an order of so low a symmetry. The finest k-mesh has 36 points, with a smearing of 0.05 eV. An unstable response may be the method's fault, or the calculated collinear order may be no minimum.", "The remaining notes are on the crystal's structure and ground state.", "The magnetic order is undecided, since the lowest states are too close to rank with confidence."]}, "run_times": {"this_calculation": ["r²SCAN single point with force-theorem magnetic anisotropy, stopped by an error, 3 runs (24 atoms, 36 k-points, spin-polarised): 24 to 46 s each on 16 vCPUs (AMD EPYC), summing to 1.7 min.", "r²SCAN single point (24 atoms, 36 k-points, spin-polarised): 47 s on 4 vCPUs (AMD EPYC).", "pymatgen, Ewald sums of magnetic dipoles: 1 s on 4 vCPUs (AMD EPYC).", "Together these used 30 vCPU-minutes."]}}